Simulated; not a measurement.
{"formula": "MnPd3Zn", "space_group": "Cmcm", "property": "relaxed structure and formation energy", "method": {"name": "r²SCAN", "program": "dft", "known_error": "On magnetic metals in our tests, it missed measured formation enthalpies by 0.08 eV per atom and volumes by 2% on average. Its competing phases and elements may have used any of our builds. Put on one zero, their energies agreed within 0.13 meV per atom in nine of ten, but about one magnetic run in fifty ended in another state."}, "notes": ["A learned potential took the relaxation's first steps, and DFT finished it. No distortion of lower symmetry was looked for, except any that an order of spins or orbitals brings, so the crystal may be unstable against one.", "The hull is built from a list of measured and predicted phases of these elements, in the same method. Most of those were relaxed by a learned potential and then loosely by DFT, which in a few left the potential's cell as it was.", "In our tests the cohesive energies of 22 transition metals missed by 0.4 eV per atom on average, and a compound carries its elements' errors in proportion.", "The states at the Fermi level are averaged over about 0.1 eV.", "A label such as Pd1 counts that element's sites, in the structure's order.", "The formation energy is relative to antiferromagnetic δ-Mn (lower in r²SCAN than its usual form), fcc Pd (ferromagnetic in r²SCAN, unlike the real metal; the moments lower that metal by about 10 meV per Pd atom) and hcp Zn.", "Our list of phases has no other structure of this formula, so none was compared.", "r²SCAN can give a metal moments that are too large, or that the real one lacks, and can choose the wrong order."], "structure": {"cell": {"a": 4.084, "b": 17.469, "c": 4.061}, "sites": [["Mn", "4c", 0, 0.1505, 0.25], ["Pd", "4c", 0, 0.5556, 0.25], ["Pd", "4c", 0, 0.7503, 0.25], ["Pd", "4c", 0, 0.9434, 0.25], ["Zn", "4c", 0, 0.3495, 0.25]], "relaxed_in": "r²SCAN", "before_relaxation": {"source": "a calculated one from the Alexandria database", "space_group": "Cmcm", "cell": {"a": 4.173, "b": 17.076, "c": 4.167}, "sites": [["Mn", "4c", 0, 0.1507, 0.25], ["Pd", "4c", 0, 0.5565, 0.25], ["Pd", "4c", 0, 0.7496, 0.25], ["Pd", "4c", 0, 0.943, 0.25], ["Zn", "4c", 0, 0.3492, 0.25]]}}, "values": {"formation_energy_eV_per_atom": -0.492, "energy_above_hull_meV_per_atom": 31, "cohesive_energy_eV_per_atom": 3.89, "band_gap_eV": 0.0, "states_at_fermi_level_per_eV_per_atom": 0.27, "unenhanced_sommerfeld_coefficient_mJ_per_K2_per_mol_of_atoms": 0.63, "density_g_per_cm3": 10.08, "volume_Å3_per_atom": 14.49, "magnetic_order": "antiferromagnetic", "kind_of_order_is_decided_in_this_method": true, "net_moment_μB_per_formula_unit": 0.0, "dimensions_of_bonding": 3, "is_polar": false, "nearest_neighbours_Å": {"Mn–Pd": 2.61, "Pd–Zn": 2.62}, "neighbours": {"Mn": "8 Pd at 2.61 to 2.68 Å and 4 Zn at 2.88 Å [cuboctahedron]", "Pd1": "2 Zn at 2.62 Å, 2 Mn at 2.63 Å and 8 Pd (2 at 2.81, 2 at 2.83 and 4 at 2.88 Å) [cuboctahedron]", "Pd2": "4 Mn (2 at 2.67 and 2 at 2.68 Å), 4 Zn at 2.68 Å and 4 Pd at 2.88 Å [cuboctahedron]", "Pd3": "2 Mn at 2.61 Å, 2 Zn at 2.62 Å and 8 Pd (4 at 2.83 and 4 at 2.88 Å) [cuboctahedron]", "Zn": "8 Pd (4 at 2.62 and 4 at 2.68 Å) and 4 Mn at 2.88 Å [cuboctahedron]"}, "lowest_mixture_of_other_formulas": [{"formula": "Mn2Pd5Zn", "space_group": "Pbam", "share_of_atoms": 0.8, "formation_energy_eV_per_atom": -0.504, "structure_is_from": "Alexandria"}, {"formula": "PdZn", "space_group": "P4/mmm", "share_of_atoms": 0.2, "formation_energy_eV_per_atom": -0.596, "structure_is_from": "the Materials Project"}], "energy_above_that_mixture_meV_per_atom": 31}, "notes_on_the_results": {"notes": ["Its electrons could fill whole bands, but these overlap the next by at least 1.72 eV."]}, "run_times": {"relaxation_and_ground_state": ["The learned potential PET-OMat, first guess at the structure, which DFT may not use (10 atoms): 8 s on 4 vCPUs (AMD EPYC).", "r²SCAN single point, 5 runs (10 atoms, spin-polarised): from 16 s (64 k-points) to 36 s (280 k-points, light settings) on 4 vCPUs (AMD EPYC), summing to 2.1 min.", "r²SCAN single point, 8 runs (spin-polarised): from 15 s (20 atoms, 120 k-points, light settings) to 38 s (20 atoms, 144 k-points, light settings) on 16 vCPUs (AMD EPYC), summing to 2.8 min.", "r²SCAN relaxation, 2 runs (10 atoms, 270 k-points, spin-polarised, 6 steps): 19 to 25 s each on 16 vCPUs (AMD EPYC).", "r²SCAN single point with band energies (10 atoms, 576 k-points, bands at 254 k-points, spin-polarised): 45 s on 16 vCPUs (AMD EPYC).", "Together these used 78 vCPU-minutes."]}}